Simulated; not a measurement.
{"formula": "NaBF4", "space_group": "Cmcm", "property": "relaxed structure and ground state", "method": {"name": "MS2", "program": "VASP 6.6.1", "in_general": "The crystal is relaxed with density functional theory in VASP, a plane-wave PAW code, using MS2, a meta-GGA functional, with spin. DFT starts from a learned potential's guess (PET-MAD or PET-OMat) where that lies near the starting structure, and from the starting structure too where the guess goes far. A few collinear magnetic orders are tried wherever a moment survives, and the relaxation keeps the starting symmetry unless such an order lowers it. All this is at 0 K, for perfectly ordered crystals, without zero-point energy, spin–orbit coupling, a Hubbard U or long-range dispersion forces. VASP gives the energies, forces and stresses, and our own optimiser moves the atoms and the cell, with the stress corrected for the finite cutoff. In our tests, runs on one structure settled in states up to 0.17 eV per atom apart, and volumes were up to 8% too small."}, "structure": {"cell": {"a": 6.813, "b": 6.135, "c": 6.82}, "sites": [["Na", "4c", 0, 0.154, 0.25], ["B", "4c", 0, 0.6572, 0.25], ["F", "8f", 0, 0.2081, 0.5837], ["F", "8g", 0.1669, 0.5239, 0.25]], "relaxed_in": "MS2", "starting_structure": "a measured one from the Crystallography Open Database", "before_relaxation": {"space_group": "Cmcm", "cell": {"a": 6.837, "b": 6.262, "c": 6.792}, "sites": [["Na", "4c", 0, 0.1552, 0.25], ["B", "4c", 0, 0.6608, 0.25], ["F", "8f", 0, 0.208, 0.5846], ["F", "8g", 0.1644, 0.5312, 0.25]]}}, "values": {"volume_Å3_per_atom": 11.88, "density_g_per_cm3": 2.56, "formation_energy_eV_per_atom": -2.907, "band_gap_eV": 8.52, "least_direct_gap_eV": 8.78, "magnetic_order": "none"}, "measured": ["Measured at an unlisted temperature: a = 6.837 Å, b = 6.262 Å and c = 6.792 Å (Brunton, Acta Crystallographica B, 1968; COD 9007507). The relaxed volume is 2.0% smaller. In the measured cell, the relaxed fractional coordinates put every atom within 0.05 Å of its measured place."], "notes_on_the_results": {"notes": ["Relaxed NaBF₄: space group Cmcm, 12 atoms in the primitive cell, 11.88 Å³ per atom, 2.56 g/cm³", "Neighbours: Na has 8 F at 2.30 to 2.54 Å. B has 4 F at 1.40 Å. F1 has 1 B at 1.40 Å and 2 Na at 2.30 and 2.49 Å. F2 has 1 B at 1.40 Å and 2 Na at 2.41 and 2.54 Å. The shortest Na–Na distance is 3.90 Å.", "Formation energy: −2.907 eV per atom, from bcc Na (space group Im-3m), α-rhombohedral B (space group R-3m) and F₂ molecules.", "Magnetism: no moments survive from a start with parallel spins.", "Band gap (MS2): 8.52 eV, indirect, from the zone-boundary point k = (1, 0, 0) to Γ. The least direct gap is 8.78 eV, at Γ. Here k is in the reciprocal axes of the conventional cell."]}, "run_times": {"this_calculation": ["VASP, MS2 single point, 2 runs (12 atoms): 2.4 min (32 k-points, spin-polarised, light settings) and 2.9 min (144 k-points) on 4 vCPUs (AMD EPYC).", "The learned potential PET-OMat, finite-difference Hessian to precondition DFT's relaxation (12 atoms): 9 s on 4 vCPUs (AMD EPYC).", "VASP, MS2 relaxation (12 atoms, 32 k-points, 4 steps): 3.3 min on 4 vCPUs (AMD EPYC).", "VASP, MS2 single point with band energies (12 atoms, 72 k-points, bands at 116 k-points): 8.7 min on 4 vCPUs (AMD EPYC).", "Together these used 69 vCPU-minutes."]}}